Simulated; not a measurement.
{"formula": "Sr2Ag(BO3)2", "space_group": "C2/m", "property": "Bader charges", "method": {"name": "r²SCAN, with Bader's analysis of the density", "program": "our DFT code", "known_error": "In our tests on over 100 crystals, our DFT code's and VASP's mean charges of an element differed by 0.01 e in the median, and by about 0.3 e at most, in perchlorates, where our DFT code's match a calculation with all the electrons."}, "notes": ["Sites are numbered by element in the order of the structure's list, and are given only where an element's atoms differ by 0.05 e or more.", "A Bader charge is not an oxidation state: in a salt it's usually smaller, and in an alloy it also counts how the atoms share the space.", "Our own script averages the atoms' charges, and gives any maximum of the density on a bond between two like atoms of a non-metal or metalloid to those atoms.", "The remaining notes are on the crystal's structure and ground state.", "r²SCAN can choose the wrong magnetic order, or give one to a crystal that really has none."], "caution": "The crystal's structure or ground state is in some doubt; see the notes after the results.", "structure": {"cell": {"a": 9.93, "b": 5.082, "c": 6.097, "beta": 115.68}, "sites": [["Ag", "2a", 0, 0, 0], ["Sr", "4i", 0.1996, 0, 0.7], ["B", "4i", 0.4793, 0, 0.2474], ["O", "4i", 0.3291, 0, 0.1569], ["O", "8j", 0.0641, 0.27, 0.2985]], "relaxed_in": "r²SCAN", "starting_structure": "a calculated one, made by putting other elements into a structure from the Materials Project or the Crystallography Open Database and relaxing it with the learned potential PET-OMat"}, "values": {"mean_charges_e": {"Ag": 0.95, "Sr": 1.66, "B": 2.39, "O": -1.51}, "charges_of_unlike_sites_e": {"O1": -1.61, "O2": -1.46}, "mean_basin_volumes_Å3": {"Ag": 16.0, "Sr": 16.4, "B": 1.6, "O": 14.5}}, "ground_state": {"method": "r²SCAN", "program": "our DFT code", "energy_above_hull_meV_per_atom": 13, "magnetic_order": "antiferromagnetic"}, "notes_on_the_results": {"notes": ["The remaining notes are on the crystal's structure and ground state.", "Without a U, the gap in r²SCAN of a compound with moments on an open d shell can be several times too narrow."]}, "run_times": {"this_property": ["Our DFT code, r²SCAN single point with Bader charges (22 atoms, 144 k-points, spin-polarised): 52 s on 16 vCPUs (AMD EPYC)."]}}